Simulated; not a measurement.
{"formula": "Ti2Cr3Co", "space_group": "R-3m", "property": "relaxed structure and formation energy", "method": {"name": "r²SCAN", "program": "dft", "known_error": "On magnetic metals in our tests, it missed measured formation enthalpies by 0.08 eV per atom and volumes by 2% on average. Its competing phases and elements may have used any of our builds. Put on one zero, their energies agreed within 0.13 meV per atom in nine of ten, but about one magnetic run in fifty ended in another state."}, "notes": ["A learned potential took the relaxation's first steps, and DFT finished it. No distortion of lower symmetry was looked for, except any that an order of spins or orbitals brings, so the crystal may be unstable against one.", "The hull is built from a list of measured and predicted phases of these elements, in the same method. Most of those were relaxed by a learned potential and then loosely by DFT, which in a few left the potential's cell as it was.", "In our tests the cohesive energies of 22 transition metals missed by 0.4 eV per atom on average, and a compound carries its elements' errors in proportion.", "The states at the Fermi level are averaged over about 0.1 eV.", "Our list of phases has no other structure of this formula, so none was compared.", "r²SCAN puts the magnetic metals Cr, Fe and Co too low in energy beside many of their compounds, so one that has been made can seem unstable, most of all where that element is among its competing phases. In our tests, the formation energies of CoSb, Co₂P, Zr₂Co, HfCo₂, FeGe, FeSi and Cr₃Si lay about 0.1 to 0.2 eV per atom above measured ones, but those of Pt's alloys with Cr or Fe (CrPt₃, FePt, FePt₃ and Fe₃Pt) lay about as far below.", "r²SCAN can give a metal moments that are too large, or that the real one lacks, and can choose the wrong order."], "caution": "Some of these results are doubtful; see the notes after them.", "values": {"formation_energy_eV_per_atom": 0.027, "energy_above_hull_meV_per_atom": 163, "cohesive_energy_eV_per_atom": 4.07, "band_gap_eV": 0.0, "states_at_fermi_level_per_eV_per_atom": 0.79, "unenhanced_sommerfeld_coefficient_mJ_per_K2_per_mol_of_atoms": 1.86, "density_g_per_cm3": 6.45, "volume_Å3_per_atom": 13.33, "magnetic_order": "ferrimagnetic", "kind_of_order_is_decided_in_this_method": true, "net_moment_μB_per_formula_unit": 1.84, "dimensions_of_bonding": 3, "is_polar": false, "nearest_neighbours_Å": {"Cr–Cr": 2.39, "Cr–Co": 2.44, "Ti–Co": 2.81}, "neighbours": {"Ti": "3 Co at 2.81 Å, 9 Cr (6 at 2.84 and 3 at 2.86 Å) and 4 Ti (3 at 2.93 and 1 at 3.05 Å)", "Cr": "4 Cr at 2.39 Å, 2 Co at 2.44 Å and 6 Ti (4 at 2.84 and 2 at 2.86 Å) [icosahedron]", "Co": "6 Cr at 2.44 Å and 6 Ti at 2.81 Å [icosahedron]"}, "lowest_mixture_of_other_formulas": [{"formula": "Cr", "share_of_atoms": 0.5}, {"formula": "TiCo", "space_group": "Pm-3m", "share_of_atoms": 0.333, "formation_energy_eV_per_atom": -0.408, "structure_is_from": "the Materials Project"}, {"formula": "Ti", "share_of_atoms": 0.167}], "energy_above_that_mixture_meV_per_atom": 163}, "structure": {"cell": {"a": 4.787, "c": 12.087}, "sites": [["Ti", "6c", 0, 0, 0.374], ["Cr", "9d", 0.5, 0, 0.5], ["Co", "3a", 0, 0, 0]], "relaxed_in": "r²SCAN", "before_relaxation": {"source": "a calculated one from the Alexandria database", "space_group": "R-3m", "cell": {"a": 4.726, "c": 12.192}, "sites": [["Ti", "6c", 0, 0, 0.3734], ["Cr", "9d", 0.5, 0, 0.5], ["Co", "3a", 0, 0, 0]]}}, "notes_on_the_results": {"notes": ["The formation energy is relative to ω-Ti (lower in r²SCAN than its usual form), antiferromagnetic bcc Cr and ferromagnetic fcc Co (lower in r²SCAN than its usual form).", "In its magnetic order, a distortion strains the crystal by up to 2.6% and shifts atoms by up to 0.02 Å, which is averaged out in the structure that is given."]}, "run_times": {"relaxation_and_ground_state": ["The learned potential PET-OMat, first guess at the structure, which DFT may not use (6 atoms): 9 s on 4 vCPUs (AMD EPYC).", "r²SCAN single point, 12 runs (6 atoms): from 7 s (5×5×5 k-mesh, spin-polarised) to 32 s (432 k-points, spin-polarised, light settings) on 4 vCPUs (AMD EPYC), summing to 3.0 min.", "r²SCAN single point, 6 runs (spin-polarised): from 13 s (12 atoms, 216 k-points, light settings) to 23 s (12 atoms, 256 k-points, light settings) on 16 vCPUs (AMD EPYC), summing to 1.7 min.", "r²SCAN relaxation, 7 runs (6 atoms, spin-polarised): from 9 s (8×8×8 k-mesh, 6 steps) to 25 s (432 k-points, 12 steps) on 16 vCPUs, summing to 2.2 min.", "r²SCAN single point, 5 runs (spin-polarised, light settings): from 22 s (6 atoms, 392 k-points) to 3.6 min (6 atoms, 432 k-points) on 4 vCPUs (AMD EPYC), summing to 7.3 min.", "r²SCAN single point (12 atoms, 256 k-points, spin-polarised, light settings): 44 s on 16 vCPUs (AMD EPYC).", "r²SCAN single point with band energies (6 atoms, 1,100 k-points, bands at 707 k-points, spin-polarised): 25 s on 16 vCPUs (AMD EPYC).", "Together these used 2.1 vCPU-hours."]}}